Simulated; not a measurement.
{"formula": "Y6Co2Bi", "space_group": "Immm", "property": "Bader charges", "method": {"name": "r²SCAN, with Bader's analysis of the density", "program": "our DFT code", "known_error": "In our tests on over 100 crystals, our DFT code's and VASP's mean charges of an element differed by 0.01 e in the median, and by about 0.3 e at most, in perchlorates, where our DFT code's match a calculation with all the electrons."}, "notes": ["Sites are numbered by element in the order of the structure's list, and are given only where an element's atoms differ by 0.05 e or more.", "A Bader charge is not an oxidation state: in a salt it's usually smaller, and in an alloy it also counts how the atoms share the space.", "Our own script averages the atoms' charges, and gives any maximum of the density on a bond between two like atoms of a non-metal or metalloid to those atoms.", "Electrons between the atoms, as in an electride, count as an atom's unless the density has a maximum there.", "The values leave out spin–orbit coupling.", "The remaining notes are on the crystal's structure and ground state.", "r²SCAN puts the magnetic metals Cr, Fe and Co too low in energy beside many of their compounds, so one that has been made can seem unstable, most of all where that element is among its competing phases.", "r²SCAN can give a metal moments that are too large, or that the real one lacks, and can choose the wrong order."], "structure": {"cell": {"a": 9.514, "b": 9.818, "c": 10.127}, "sites": [["Y", "8l", 0, 0.2925, 0.2373], ["Y", "8m", 0.1798, 0, 0.1738], ["Y", "8n", 0.2848, 0.3189, 0], ["Co", "4g", 0, 0.1604, 0], ["Co", "4i", 0, 0, 0.3909], ["Bi", "2b", 0, 0.5, 0.5], ["Bi", "2d", 0.5, 0, 0.5]], "relaxed_in": "r²SCAN", "starting_structure": "a calculated one from the Alexandria database"}, "values": {"mean_charges_e": {"Y": 1.08, "Co": -2.22, "Bi": -2.07}, "charges_of_unlike_sites_e": {"Y1": 0.86, "Y2": 1.2, "Y3": 1.19}, "mean_basin_volumes_Å3": {"Y": 22.1, "Co": 29.0, "Bi": 45.8}}, "ground_state": {"method": "r²SCAN", "program": "our DFT code", "energy_above_hull_meV_per_atom": 59, "magnetic_order": "antiferromagnetic"}, "run_times": {"this_property": ["Our DFT code, r²SCAN single point with Bader charges (36 atoms, 96 k-points, spin-polarised): 5.6 min on 16 vCPUs (Intel Xeon)."]}}